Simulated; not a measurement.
{"formula": "KNaEuNbO5", "space_group": "P4/nmm", "property": "Mössbauer parameters", "of": {"nucleus": "151Eu"}, "method": {"name": "r²SCAN", "program": "dft", "known_error": "In our tests its isomer shifts missed 26 measured ones by 1.3 mm/s on average, of a range of 14."}, "notes": ["The parameters are for atoms at rest. Velocities are for the γ ray of 21.54 keV. The coupling is eQVzz, for the ground level's tabulated quadrupole moment Q of +903 mb (Stone, IAEA, INDC(NDS)-0833, 2021).", "The isomer shift is against EuF₃, from the density at the nucleus by a straight line that is fitted to the measured shifts of 26 sites. It spreads the shifts of Eu(II) about half as widely again as they are measured. For Eu(III) it has held only in oxides and a fluoride. Beside Cl and Br, r²SCAN left that ion partly divalent, and its shift 4 mm/s too low. We haven't compared this nucleus's calculated couplings with measured ones.", "Spin–orbit coupling is left out, which can move the gradients at and beside Eu. In our tests it moved some heavy elements' by next to nothing, and Bi's in Bi₂Se₃ by over half.", "The gradients are those of the magnetic state, whose order, uneven filling of the orbitals or slight distortion can give a site a gradient or an asymmetry that the structure's symmetry forbids.", "The remaining notes are on the crystal's structure and ground state.", "r²SCAN puts Eu's filled 4f levels too high, which narrows the gap of a compound of divalent Eu or closes it, and its volume can be 5% too small. It also binds trivalent Eu too weakly, by about 0.6 eV for each Eu atom beyond its usual error, in our test against measurement.", "Beside the open 4f shell of trivalent Ce, Eu or Yb, the gap in r²SCAN usually opens at the 4f levels, and was 4 to 8 times too narrow in our tests on five oxides.", "r²SCAN can choose the wrong magnetic order, or give one to a crystal that really has none."], "caution": "The crystal's structure or ground state is in some doubt; see the notes after the results.", "structure": {"origin_choice": 2, "cell": {"a": 5.676, "c": 8.217}, "sites": [["K", "2a", 0.75, 0.25, 0], ["Na", "2c", 0.25, 0.25, 0.2422], ["Eu", "2b", 0.75, 0.25, 0.5], ["Nb", "2c", 0.25, 0.25, 0.741], ["O", "2c", 0.25, 0.25, 0.9652], ["O", "8j", 0.0184, 0.0184, 0.6691]], "relaxed_in": "r²SCAN", "starting_structure": "a calculated one from the Materials Project"}, "values": {"sites": {"Eu": {"isomer_shift_mm_per_s": 0.4, "quadrupole_coupling_mm_per_s": null}}}, "ground_state": {"method": "r²SCAN", "program": "dft", "energy_above_hull_meV_per_atom": 0, "magnetic_order": "antiferromagnetic"}, "notes_on_the_results": {"notes": ["At Eu the calculation gives a quadrupole coupling eQVzz of +4.48 mm/s, from Vzz = +3.56 along c and η = 0, with Vzz in 10²¹ V/m².", "No quadrupole coupling is given as a value, since the f shell isn't half full, and this calculation can't be relied on for which of its orbitals are filled.", "No hyperfine field is given, since in our tests at Eu and Gd its contact part was 3 to 8 times the whole measured field.", "The remaining notes are on the crystal's structure and ground state.", "Its Eu has a moment of about 6 μB, which marks it as trivalent, or nearly so. The real trivalent ion has no moment in its ground state, since its orbital moment, which is left out here, cancels its spin. r²SCAN also puts its one empty majority-spin 4f level at or just above the Fermi level, which closes any real gap or makes it far too narrow."]}, "run_times": {"this_property": ["r²SCAN single point with electric field gradients (18 atoms, 150 k-points, spin-polarised): 97 s on 4 vCPUs (AMD EPYC)."]}}